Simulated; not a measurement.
{"step": "SiH3SiH2* → SiH3* + SiH2*", "covered_by": "Si*, 14 in the cell, or 13.4 a nm²", "face": "δ-Ni₂Si(100)", "about": "Part of a network of reactions for the thermal atomic layer deposition of Ni2Si on itself. The slab was cut from the crystal at rev-vdW-DF2's lattice (a = 5.016, b = 3.715, c = 7.040 Å), and is 6.9 Å thick, with its lowest 44% of atoms held and Ni outermost. In rev-vdW-DF2 it had the lowest surface energy, by only 1 to 3%, of 57 endings of 9 low-index faces that aren't polar, each in its smallest cell, at chemical potentials midway between those of the film's equilibria with its two neighbouring solids. In rev-vdW-DF2's tests of this slab with Cl, CO and an adatom, a finer k-mesh than the energies' moved an energy of adsorption by up to 0.007 eV (0.5%), a wider cell (where the site was the same) by 0.009 eV (0.7%), and more held layers by 0.07 eV (5.0%), where the percentages are of those energies' mean size. The film is taken to be this form of the crystal, though it may grow in another, or be amorphous.", "method": "Plane-wave PAW DFT in our DFT code. rev-vdW-DF2 made the structures and vibrations, from starts that learned potentials proposed, and r²SCAN+rVV10, optB88-vdW and RPBE are single points on those structures. optB88-vdW is close kin to rev-vdW-DF2, so their agreement shows little. RPBE has no dispersion, so it binds large fragments too weakly, to the slab and to each other. A star marks what is adsorbed. Energies are electronic, with no zero-point energy unless they say so. PET-MAD ran with D3 dispersion. The slab is Ni48Si24, with its lowest 32 atoms held, in a cell of 1.05 nm² by 25 Å, with a dipole correction. Its k-mesh is 2×2 shifted for structures and 3×3 for energies, which are extrapolated from a Gaussian smearing of 0.2 eV. Each energy had a search for lower electronic states. rev-vdW-DF2's also tested for a magnet, and the other methods have spin only where it found one. In a bond or a structure the slab's atoms are marked (s) and the layer's (l), and z is from the slab's highest atom under the layer alone. Atoms count as bonded within 1.22 times the sum of their covalent radii plus 0.1 Å, and hollows of different stacking aren't told apart. Wavenumbers are with the slab held still, so by the reduced mass the stretch of a bond to one of its atoms is too low, by up to about half where that atom is much the lighter. The layer is held still too, so the stretch of a heavy atom's bond to one of its light atoms can be several times too low. The layer serves as the surface. Its atoms stay near their places in the lowest arrangement found in which all touch the slab, and none of the slab's moves by over about 1.8 Å. Each energy is taken against that layer alone. Whatever the equation names is added to the whole layer. Whether such a layer would form, or last at a process's temperature, isn't tested here. Each reactant and product is at its lowest found, in a cell of its own with the whole layer.", "the_layer_alone_in_rev-vdW-DF2": {"copies_by_their_bonds": {"Si to 2 Ni": 4, "Si to 3 Ni and 2 Si": 4, "Si to 2 Ni and 1 Si": 2, "Si to 3 Ni and 1 Si": 2, "Si to 1 Ni": 2}, "contacts_of_bonding_length_between_copies": {"Si–Si": 18}}, "search": "The learned potential PET-MAD began 18 scans and 40 guesses with the bonds half made, and refined the lowest. DFT tried 2 of its lowest paths, and a lower one may exist. Moves between sites are taken to be faster than the step.", "known_errors": ["Against 15 barriers of small molecules on Ru, Rh, Ir and NiAl, derived from measurements (three are those of functionals that match molecular beams, one of them RPBE), the mean absolute error was 0.41 eV (46% of the mean size) in rev-vdW-DF2, 0.50 (55%) in r²SCAN+rVV10, 0.35 (39%) in optB88-vdW and 0.16 (18%) in RPBE. On average rev-vdW-DF2 put the 7 from the gas 0.56 eV (77%) too low, the 5 splittings on the surface 0.29 eV (31%) too low and the 3 recombinations 0.28 eV (22%) too high. In rev-vdW-DF2, 29 differences between them of over 0.2 eV (0.87 on average) were 58% off, and 86% had the right sign. So rev-vdW-DF2 missed our pass mark (0.2 eV and 25%, with differences under 50% off and 85% right in sign). RPBE met it. Trends between faces are barely tested. No measured case had a halogen, a precursor or a large ligand, or was on Mo or a silicide.", "That check is of clean faces. Among spectators only two values were checked, water's binding among O on Ru and CO's barrier to burning among O on Rh (with 0.44 of a layer, against the measured 0.5), and the mean absolute error was 0.18 eV (20% of the mean size) in rev-vdW-DF2, 0.33 (37%) in r²SCAN+rVV10, 0.18 (21%) in optB88-vdW and 0.27 (30%) in RPBE. These are too few for a pass.", "A lower arrangement may exist. A fragment that is no step's reactant has seldom had such a start.", "Of 161 random states and tops on covered faces, a search twice as long from another seed found one lower by over 0.1 eV for 29 (18%), by 1.12 eV at most, and only a higher one for 25. It found one for 1 of the 2 that had none.", "In 14 random cases with no spin in the narrower cells, VASP's r²SCAN+rVV10 gave the saddles' heights over their two ends within 0.008 eV of this program's on average (1.0% of their mean size), and 0.04 eV at worst."], "outcome": "The top is a saddle that was converged on DFT's forces, with a negative curvature along its mode. DFT relaxations from its two sides gave the structures before and after it. Those could stop at 0.05 eV/Å, so either may be a shelf and no true minimum.", "top_above_the_reactants_eV": {"covered": {"rev-vdW-DF2": 1.44, "r²SCAN+rVV10": 1.56, "optB88-vdW": 1.53, "RPBE": 1.49, "range": "0.12 eV, 8% of their mean size (0.12 eV without RPBE)"}, "clean": {"rev-vdW-DF2": 0.37, "r²SCAN+rVV10": 0.41, "optB88-vdW": 0.39, "RPBE": 0.42}}, "top_above_the_products_eV": {"covered": {"rev-vdW-DF2": 1.82, "r²SCAN+rVV10": 2.11, "optB88-vdW": 1.84, "RPBE": 1.86, "range": "0.29 eV, 15% of their mean size (0.29 eV without RPBE)"}, "clean": {"rev-vdW-DF2": 0.72, "r²SCAN+rVV10": 0.91, "optB88-vdW": 0.6, "RPBE": 0.63}}, "reaction_energy_eV": {"covered": {"rev-vdW-DF2": -0.39, "r²SCAN+rVV10": -0.55, "optB88-vdW": -0.31, "RPBE": -0.37, "range": "0.24 eV, 59% of their mean size (0.24 eV without RPBE)", "signs": "agree"}, "clean": {"rev-vdW-DF2": -0.35, "r²SCAN+rVV10": -0.5, "optB88-vdW": -0.21, "RPBE": -0.21}}, "rise_of_the_top_from_the_clean_face_eV": {"rev-vdW-DF2": 2.75, "r²SCAN+rVV10": 2.98, "optB88-vdW": 2.56, "RPBE": 2.52, "range": "0.46 eV, 17% of their mean size (0.42 eV without RPBE)", "signs": "agree"}, "rates": {"about": "By transition-state theory, at kT/h over the highest in free energy of the top and the two sides, with no tunnelling, diffusion or count of equivalent paths. Where two fragments meet, a constant is per site, and is to be multiplied by both coverages. The adsorbate's atoms vibrate harmonically on a rigid slab, with imaginary modes and those under 50 cm⁻¹ raised to that, which understates the entropy of what is loosely bound. They leave out the layer's own vibrations and the entropy of its arrangements.", "°C": [200, 300, 400], "forward": {"rev-vdW-DF2_zero_point_change_to_the_top_eV": -0.05, "rev-vdW-DF2_prefactor_over_the_top_at_300_°C_per_s": "2.1e+12", "log10_rate_constant_per_s": {"rev-vdW-DF2": [-2.6, 0.1, 1.9], "r²SCAN+rVV10": [-3.9, -1.0, 1.0], "optB88-vdW": [-3.6, -0.8, 1.2], "RPBE": [-3.1, -0.4, 1.5], "range": [1.3, 1.1, 0.9], "range_without_RPBE": [1.3, 1.1, 0.9]}}, "backward": {"rev-vdW-DF2_zero_point_change_to_the_top_eV": -0.04, "rev-vdW-DF2_prefactor_over_the_top_at_300_°C_per_s": "7.3e+12", "log10_rate_constant_per_s": {"rev-vdW-DF2": [-6.2, -2.8, -0.4], "r²SCAN+rVV10": [-9.2, -5.3, -2.6], "optB88-vdW": [-6.3, -2.9, -0.6], "RPBE": [-6.5, -3.1, -0.7], "range": [3.0, 2.5, 2.2], "range_without_RPBE": [3.0, 2.5, 2.2]}}}, "in_rev-vdW-DF2": {"apart": {"SiH3SiH2*": "Si to 1 Si", "SiH2*": "Si to 3 Si", "SiH3*": "Si to 1 Si"}, "along_the_path": {"before": {"eV_against_the_top_on_the_structures_mesh": -1.44, "parting_Si1–Si4_Å": 2.35, "bonded": "Si to 1 Si"}, "top": {"eV_against_the_top_on_the_structures_mesh": 0.0, "parting_Si1–Si4_Å": 2.76, "bonded": "Si to 2 Si; Si to 1 Si"}, "after": {"eV_against_the_top_on_the_structures_mesh": -1.23, "parting_Si1–Si4_Å": 3.6, "bonded": "Si to 1 Ni and 2 Si; Si to 1 Si"}}, "at_the_top": {"bonds_to_the_slab_Å": {"Si1–Si(l)": [2.35, 2.8], "Si4–Si(l)": [2.77]}, "own_bonds_Å": {"Si1–H2": 1.5, "Si1–H3": 1.51, "Si1–Si4": 2.76, "Si4–H5": 1.5, "Si4–H6": 1.5, "Si4–H7": 1.5}, "bader_charge_e": -0.04, "bader_charges_e": {"Si1": 1.25, "H2": -0.62, "H3": -0.62, "Si4": 1.88, "H5": -0.65, "H6": -0.63, "H7": -0.65}, "work_function_eV": {"the_layer_alone": 4.92, "with_it": 4.71}, "wavenumbers_cm-1": "166i 61 85 119 176 206 270 372 423 443 516 572 791 856 882 920 2064 2071 2092 2110 2133", "structure_Å": "Si1 0.00 0.00 3.25; H2 0.33 1.33 3.87; H3 -0.08 -1.01 4.37; Si4 2.70 0.32 3.73; H5 3.10 1.66 3.19; H6 2.44 0.45 5.20; H7 3.85 -0.63 3.59; Si(l) 1.40 -0.83 1.56; Si(l) -2.55 0.59 2.28"}}, "notes": ["On the clean face, the Si–Si distance is already 2.94 Å in the minimum before the saddle, which is past what counts as a bond. "], "notes_on_the_results": {"doubts": ["SiH3SiH2* moves an atom of the slab or the layer by 0.84 Å, so it doesn't simply lie on the face as that was cut.", "SiH3* moves an atom of the slab or the layer by 0.84 Å, so it doesn't simply lie on the face as that was cut.", "The top moves an atom of the slab or the layer by 0.99 Å, so it doesn't simply lie on the face as that was cut."]}, "run_times": ["a search for a fragment's layers with the learned potential PET-MAD (97 atoms): 3,870 s on 16 vCPUs (AMD EPYC).", "anneals by molecular dynamics, and relaxations with a learned potential, and not DFT (86 atoms): 100 s on one shared H100.", "relaxations with a learned potential, and not DFT (86 atoms): 1 s on one shared H100.", "rev-vdW-DF2 relaxation of a slab in our DFT code, 5 runs (86 atoms): 56 to 94 s each on 16 vCPUs (AMD EPYC).", "rev-vdW-DF2 single point on a slab in our DFT code, with a search for lower electronic states, 4 runs (86 to 93 atoms): 45 to 583 s each on 16 vCPUs (AMD EPYC, Intel Xeon).", "a search for a fragment's poses with the learned potential PET-MAD (93 atoms): 213 s on 16 vCPUs (AMD EPYC).", "a search for a step's saddles with the learned potential PET-MAD (93 atoms): 2,113 s on 16 vCPUs (AMD EPYC).", "rev-vdW-DF2 search for a saddle and its ends in our DFT code, with the learned potential PET-MAD choosing the steps (93 atoms): 1,468 s on 16 vCPUs (Intel Xeon).", "r²SCAN+rVV10 single point on a slab in our DFT code, with a search for lower electronic states, 2 runs (86 to 93 atoms): 115 to 201 s each on 16 vCPUs (AMD EPYC).", "optB88-vdW single point on a slab in our DFT code, with a search for lower electronic states, 2 runs (86 to 93 atoms): 66 to 214 s each on 16 vCPUs (Intel Xeon).", "RPBE single point on a slab in our DFT code, with a search for lower electronic states, 2 runs (86 to 93 atoms): 58 to 105 s each on 16 vCPUs (AMD EPYC, Intel Xeon).", "rev-vdW-DF2 force constants of an adsorbate by finite differences in our DFT code, 2 runs (93 atoms): 238 to 330 s each on 16 vCPUs (AMD EPYC)."]}